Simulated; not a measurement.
{"title": "The residual resistivity of Zr3Al (L12) with a long-range order of 0.74", "composition, at.%": {"Zr": 75.0, "Al": 25.0}, "the perfect crystal": "Zr3Al (L12), Pm-3m (221)", "series": ["The residual resistivity of Zr3Al (L12) as it loses its order", "The residual resistivity of aluminides with a long-range order of about 0.75"], "method": "The Kubo–Greenwood formula, summed by our own script on the levels and velocities of plane-wave PAW DFT in VASP 6.6.1, in r²SCAN, PBEsol and LDA, all on structures that PBEsol relaxed at 400 eV on 2×2×2 k-points. Each method has one self-consistent run on each cell, on 8 other inequivalent k-points, at 400 eV, with a Gaussian smearing of 0.1 eV and the PBE PAW datasets Al and Zr_sv. The runs have no spin, and no moments were tried. A periodic cell conducts perfectly by itself, so each one's conductivity, as a mean over directions, was summed with an added scattering rate η of 0.1 to 0.5 eV (a Lorentzian's half width), and fitted to 1/(ρ + aη) + cη. The result is the cells' mean ρ, and the extrapolation is our own. The atoms are at rest, so it leaves out phonons, as well as grain boundaries, surfaces, spin–orbit coupling and localisation beyond the cell.", "structures found by": "Three supercells of different shapes each had 156 Zr and 52 Al sites. In each, 10 random atoms of each element swapped places. The long-range order is 1 less the shares of each element's sites that hold the other, so that 0 is random. Each cell was shaken and relaxed on the learned potential PET-MAD, and PBEsol then relaxed its atoms and its cell. The disorder is frozen in, and wasn't annealed. We didn't calculate whether the crystal would hold so much, or would hold it in this form, so a real film may instead have other defects, clusters or a second phase.", "our tests": "We compared about 680 of our results with about 3 defects for each 100 sites, in PBEsol, with the dilute limit by another method and program, which they needn't match exactly. In hosts with ample carriers, about 530 defects with no spin gave a median of 0.99 times that limit, with four fifths between 0.78 and 1.22 times, and all between 0.3 and 2.5. Another 70 weak scatterers, whose limit is under 5 µΩ·cm, gave 0.8 to 2.3 times, and 34 that were run with spin 0.2 to 1.9. In semimetals and other hosts with few carriers, 46 gave 0.1 to 3.3 times. That leaves out the cases that we call unresolved and ten whose guests lay in another place, and no larger amount was compared. The functionals share these errors, so their spread is no bound on them.", "lab check": "This method narrowly passed its lab check on crystals. r²SCAN (or PBEsol, for three with moments) was off by a factor of 1.32 on average, where our limit for passing is 1.35, against the measured residual resistivities of 21 crystals with 2 to 26% of vacancies or solutes. It gave 0.6 to 1.3 times the measured value, but 3.5 times for one nitride whose perfect crystal is unstable. It put in the right order all ten pairs that differ only in amount, and whose measured values differ by over 20%. None had interstitials or exchanged atoms, and none was of NiAl, TiN, Ru, Mo, Rh or Ir.", "doubts": ["Some of these results are doubtful; see the notes after them."], "results": {"r²SCAN": {"the residual resistivity, in µΩ·cm": 122, "the same from each cell alone, µΩ·cm": [122, 121, 123], "the same from η of 0.2 to 0.6 eV, µΩ·cm": 123, "the same for the perfect crystal, which should give zero, µΩ·cm": 9.3, "states at the Fermi level, per eV and atom": 0.86, "the perfect crystal's states there": 0.66, "energy over the perfect crystal, eV per atom": 0.072}, "PBEsol": {"the residual resistivity, in µΩ·cm": 115, "the same from each cell alone, µΩ·cm": [116, 115, 115], "the same from η of 0.2 to 0.6 eV, µΩ·cm": 117, "the same for the perfect crystal, which should give zero, µΩ·cm": 10.5, "states at the Fermi level, per eV and atom": 0.94, "the perfect crystal's states there": 0.67, "energy over the perfect crystal, eV per atom": 0.071}, "LDA": {"the residual resistivity, in µΩ·cm": 113, "the same from each cell alone, µΩ·cm": [114, 113, 112], "the same from η of 0.2 to 0.6 eV, µΩ·cm": 114, "the same for the perfect crystal, which should give zero, µΩ·cm": 10.4, "states at the Fermi level, per eV and atom": 0.95, "the perfect crystal's states there": 0.66, "energy over the perfect crystal, eV per atom": 0.074}}, "the methods' range, as % of their mean": 8, "the relaxed cells, in PBEsol": {"density, g/cm³": 6.1, "the perfect crystal's density, g/cm³": 6.15, "swelling over the perfect crystal with as many sites, % by volume (unsure by 0.5 points or more)": 0.9, "the largest principal strain of any cell against the perfect crystal, at equal volumes, % (unsure by up to 2 points)": 0.6, "rms move of the atoms from their sites, Å": 0.1, "shortest and typical distance from an atom of the first element to the nearest of the second, Å": {"Al–Al": [2.9, 3.11], "Al–Zr": [2.89, 2.99], "Zr–Zr": [2.92, 3.01]}}, "the first cell": {"vectors, Å": [[0.0, -13.018, -8.634], [0.002, -8.681, 12.954], [-17.466, 0.001, -0.002]], "atoms, Å": [["Al", -13.02, -17.36, -0.02], ["Al", -13.07, -17.35, 4.32], ["Al", -13.07, -13.02, -4.32], ["Al", -13.01, -13.02, 0.04], ["Al", -10.9, -10.82, 4.32], ["Al", -13.06, -13.01, 4.34], ["Al", -13.06, -12.99, 8.62], ["Al", -13.1, -8.69, -4.32], ["Al", -13.04, -8.68, 0.04], ["Al", -10.86, -6.49, 4.28], ["Al", -13.08, -8.67, 4.3], ["Al", -13.03, -8.67, 8.57], ["Al", -13.04, -4.35, 0.02], ["Al", -13.06, -21.69, 4.32], ["Al", -8.73, -17.4, 0.01], ["Al", -8.72, -13.04, -4.31], ["Al", -8.74, -13.02, 0.02], ["Al", -8.74, -13.05, 4.35], ["Al", -8.71, -12.97, 8.62], ["Al", -6.54, -15.13, 8.65], ["Al", -8.73, -8.68, -4.33], ["Al", -8.73, -8.65, -0.01], ["Al", -8.74, -6.51, 6.39], ["Al", -6.63, -6.48, 4.28], ["Al", -8.73, -8.6, 4.29], ["Al", -8.77, -8.65, 8.57], ["Al", -8.7, -4.31, 0.01], ["Al", -6.58, -15.19, -4.3], ["Al", -8.74, -4.4, 4.31], ["Al", -6.58, -13.05, -6.37], ["Al", -8.73, -13.03, -8.59], ["Al", -4.43, -17.36, -0.06], ["Al", -4.41, -17.39, 4.36], ["Al", -2.36, -13.05, -2.13], ["Al", -4.44, -13.04, -4.27], ["Al", -2.27, -13.06, 2.16], ["Al", -4.37, -13.04, 4.34], ["Al", -4.35, -8.7, -4.31], ["Al", -4.42, -8.71, 0.02], ["Al", -4.38, -8.69, 4.28], ["Al", -2.19, -8.66, 10.82], ["Al", -4.44, -8.68, 8.54], ["Al", -4.42, -4.28, 0.0], ["Al", -4.36, -4.33, 4.28], ["Al", -4.39, -13.02, -8.61], ["Al", -0.04, -17.34, 4.34], ["Al", -17.41, -13.0, -4.36], ["Al", -17.43, -13.05, 0.06], ["Al", -17.46, -13.06, 4.32], ["Al", -17.45, -12.98, 8.64], ["Al", 0.0, -8.76, 4.24], ["Al", -0.03, -4.3, 0.01], ["Zr", -13.02, -15.2, 2.19], ["Zr", -10.84, -15.21, -0.01], ["Zr", -10.9, -17.38, 2.16], ["Zr", -13.09, -15.19, 6.47], ["Zr", -10.91, -15.24, 4.39], ["Zr", -10.93, -17.39, 6.56], ["Zr", -13.03, -10.84, -2.13], ["Zr", -10.93, -10.87, -4.32], ["Zr", -10.88, -13.01, -2.14], ["Zr", -12.97, -10.84, 2.2], ["Zr", -10.86, -10.83, -0.01], ["Zr", -10.88, -12.99, 2.21], ["Zr", -12.99, -10.82, 6.41], ["Zr", -10.9, -12.97, 6.45], ["Zr", -13.02, -10.84, 10.8], ["Zr", -10.88, -10.79, 8.61], ["Zr", -10.87, -4.33, -2.19], ["Zr", -13.07, -6.51, -2.15], ["Zr", -10.96, -15.16, 8.62], ["Zr", -10.89, -8.65, -2.21], ["Zr", -13.0, -6.54, 2.15], ["Zr", -10.86, -6.5, -0.04], ["Zr", -10.86, -8.65, 2.22], ["Zr", -13.04, -6.55, 6.43], ["Zr", -10.82, -8.58, 6.36], ["Zr", -13.02, -19.52, 2.15], ["Zr", -10.85, -6.52, 8.61], ["Zr", -10.89, -8.68, 10.8], ["Zr", -13.07, -2.16, 2.12], ["Zr", -10.87, -2.17, 0.04], ["Zr", -10.82, -4.37, 2.2], ["Zr", -13.02, -15.17, -2.13], ["Zr", -10.92, -15.13, -4.32], ["Zr", -10.81, -4.46, 6.43], ["Zr", -13.11, -4.39, 4.31], ["Zr", -13.09, -10.84, -6.49], ["Zr", -10.9, -19.56, 4.37], ["Zr", -10.95, -13.03, -6.46], ["Zr", -8.74, -15.18, 2.19], ["Zr", -6.65, -15.31, 0.01], ["Zr", -6.52, -17.44, 2.15], ["Zr", -8.7, -15.15, 6.56], ["Zr", -6.49, -15.16, 4.29], ["Zr", -6.5, -17.31, 6.58], ["Zr", -8.69, -17.36, 4.37], ["Zr", -8.73, -10.83, -2.2], ["Zr", -6.57, -10.88, -4.3], ["Zr", -6.66, -13.05, -2.12], ["Zr", -8.79, -10.81, 2.23], ["Zr", -6.64, -10.76, 0.01], ["Zr", -6.66, -12.99, 2.18], ["Zr", -8.8, -10.84, 6.39], ["Zr", -6.51, -10.94, 4.34], ["Zr", -6.6, -13.06, 6.49], ["Zr", -8.74, -10.83, 10.78], ["Zr", -6.63, -10.7, 8.52], ["Zr", -6.59, -4.27, -2.18], ["Zr", -8.68, -6.48, -2.2], ["Zr", -6.56, -8.64, -2.21], ["Zr", -8.73, -6.5, 2.09], ["Zr", -6.56, -6.5, 0.01], ["Zr", -6.59, -8.63, 2.23], ["Zr", -6.66, -8.54, 6.32], ["Zr", -8.72, -19.58, 2.22], ["Zr", -6.61, -6.54, 8.57], ["Zr", -6.66, -8.68, 10.74], ["Zr", -8.62, -2.16, 2.23], ["Zr", -6.56, -2.11, 0.04], ["Zr", -6.58, -4.38, 2.23], ["Zr", -8.68, -15.19, -2.24], ["Zr", -6.63, -4.47, 6.39], ["Zr", -8.66, -10.93, -6.39], ["Zr", -6.51, -19.64, 4.41], ["Zr", -4.36, -15.21, 2.18], ["Zr", -2.27, -15.11, -0.03], ["Zr", -2.28, -17.35, 2.15], ["Zr", -4.39, -15.18, 6.53], ["Zr", -2.21, -15.15, 4.33], ["Zr", -2.23, -17.41, 6.5], ["Zr", -4.41, -10.87, -2.19], ["Zr", -2.21, -10.97, -4.26], ["Zr", -4.38, -10.86, 2.2], ["Zr", -2.27, -10.99, 0.01], ["Zr", -4.49, -13.05, 0.03], ["Zr", -4.39, -10.78, 6.38], ["Zr", -2.17, -10.95, 4.24], ["Zr", -2.17, -12.97, 6.54], ["Zr", -4.4, -10.73, 10.81], ["Zr", -2.17, -10.76, 8.67], ["Zr", -2.22, -4.34, -2.13], ["Zr", -4.44, -12.93, 8.63], ["Zr", -4.47, -6.49, -2.17], ["Zr", -2.14, -15.17, 8.63], ["Zr", -2.32, -8.65, -2.13], ["Zr", -4.43, -6.5, 2.21], ["Zr", -2.29, -6.45, 0.04], ["Zr", -2.24, -8.7, 2.15], ["Zr", -4.42, -6.54, 6.36], ["Zr", -2.11, -6.55, 4.25], ["Zr", -2.19, -8.74, 6.35], ["Zr", -4.41, -19.6, 2.15], ["Zr", -2.33, -6.59, 8.63], ["Zr", -4.52, -2.1, 2.24], ["Zr", -2.27, -2.12, -0.01], ["Zr", -2.23, -4.25, 2.15], ["Zr", -4.48, -15.21, -2.27], ["Zr", -2.18, -15.06, -4.29], ["Zr", -2.32, -4.36, 6.44], ["Zr", -4.43, -10.97, -6.4], ["Zr", -2.25, -19.55, 4.3], ["Zr", -2.15, -13.03, -6.47], ["Zr", -0.07, -15.15, 2.18], ["Zr", -15.22, -15.15, 0.06], ["Zr", -15.25, -17.32, 2.17], ["Zr", -0.06, -17.44, -0.12], ["Zr", 0.0, -15.15, 6.48], ["Zr", -15.3, -15.19, 4.31], ["Zr", -15.26, -17.33, 6.48], ["Zr", -0.03, -11.06, -2.11], ["Zr", -15.24, -10.9, -4.3], ["Zr", -15.15, -13.02, -2.14], ["Zr", -0.06, -10.97, 2.15], ["Zr", -15.2, -10.91, 0.06], ["Zr", -15.16, -13.03, 2.22], ["Zr", -17.45, -10.9, 6.44], ["Zr", -15.35, -10.92, 4.3], ["Zr", -15.23, -13.01, 6.48], ["Zr", -0.06, -10.88, 10.79], ["Zr", -15.2, -10.86, 8.61], ["Zr", -15.25, -4.31, -2.16], ["Zr", -17.44, -6.4, -2.13], ["Zr", -15.24, -15.15, 8.65], ["Zr", -15.16, -8.73, -2.14], ["Zr", -0.01, -8.72, -4.11], ["Zr", -0.02, -6.51, 2.1], ["Zr", -15.22, -6.51, 0.02], ["Zr", -15.24, -8.74, 2.19], ["Zr", -17.46, -8.74, -0.15], ["Zr", 0.0, -6.63, 6.42], ["Zr", -15.35, -6.56, 4.28], ["Zr", -15.23, -8.74, 6.4], ["Zr", -0.08, -19.46, 2.2], ["Zr", -15.16, -6.49, 8.62], ["Zr", -15.14, -8.67, 10.78], ["Zr", -17.44, -8.58, 8.76], ["Zr", -17.44, -2.14, 2.16], ["Zr", -15.21, -2.19, -0.04], ["Zr", -15.28, -4.35, 2.08], ["Zr", -0.03, -15.01, -2.11], ["Zr", -15.26, -15.08, -4.31], ["Zr", -15.21, -17.28, -2.08], ["Zr", -17.42, -4.28, 4.45], ["Zr", -17.45, -10.84, -6.46], ["Zr", -15.23, -19.46, 4.3], ["Zr", -15.22, -13.0, -6.51], ["Zr", -17.43, -8.67, 12.82]]}, "notes_on_the_results": {"doubts": ["The perfect crystal should give zero, but gives 11 µΩ·cm in PBEsol and 10 µΩ·cm in LDA, as the fit can take low transitions between a crystal's own bands for scattering. But these cells' spectrum in PBEsol is flat on average up to 0.3 eV, and each method's value is within 10% of what its lowest 0.05 eV gives with no fit, so the fit probably doesn't err so here."]}, "run_times": ["relaxations with the learned potential PET-MAD, and not DFT, 4 runs (208 atoms): 17 to 44 s each on 4 vCPUs (AMD EPYC, Intel Xeon).", "PBEsol relaxation, in VASP, 8 runs (208 atoms): 837 to 16,626 s each on 32 vCPUs (AMD EPYC, Intel Xeon).", "r²SCAN single point with optical matrix elements, in VASP, 6 runs (208 atoms): 4,201 to 8,630 s each on 32 vCPUs (AMD EPYC, Intel Xeon).", "PBEsol single point with optical matrix elements, in VASP, 6 runs (208 atoms): 3,017 to 7,932 s each on 32 vCPUs (AMD EPYC, Intel Xeon).", "LDA single point with optical matrix elements, in VASP, 6 runs (208 atoms): 4,291 to 7,574 s each on 32 vCPUs (AMD EPYC)."]}